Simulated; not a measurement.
{"formula": "MnNiRhPt", "space_group": "Pmmm", "property": "magnetic ground state among collinear orders", "method": {"name": "r²SCAN", "program": "dft", "known_error": "On metals of V to Ni other than oxides and halides in our tests, it told rightly whether a magnet has a net moment or is an antiferromagnet in 82 of 96, made strong magnets' net moments 14% too large on average, and gave moments to 13 of 22 that have no magnetic order. Its competing phases and elements may have used any of our builds. Put on one zero, their energies agreed within 0.13 meV per atom in nine of ten, but about one magnetic run in fifty ended in another state."}, "notes": ["The moments are spins alone, and a site's is that within a sphere whose radius is about 0.4 of its atom's shortest bond.", "The values with spin–orbit coupling rest on a further run, with no atom moved and the spins started along c. All the others leave it out.", "Moments that are too large can reverse the polarisation's sign, as they do in iron.", "In our tests r²SCAN made most magnetic metals' net moments too large, a few by over half. A weak moment can be several times too large, and even a large one may not be real."], "caution": "Some of these results are doubtful; see the notes after them.", "values": {"magnetic_order": "ferrimagnetic", "kind_of_order_is_decided_in_this_method": true, "net_moment_μB_per_formula_unit": 1.3, "magnetisation_T": 0.28, "site_moments_μB": {"Mn": [3.79, -3.79], "Ni": 0.85, "Rh": [0.46, 0.27], "Pt": 0.18}, "spin_polarisation_at_fermi_level_percent": -30, "with_spin_orbit": {"sizes_of_spin_moments_μB": {"Mn": 3.79, "Ni": 0.83, "Rh": {"from": 0.27, "to": 0.45}, "Pt": 0.17}, "net_spin_moment_μB_per_formula_unit": 1.28}, "without_it_on_the_same_k_points": {"sizes_of_spin_moments_μB": {"Mn": 3.8, "Ni": 0.85, "Rh": {"from": 0.28, "to": 0.46}, "Pt": 0.18}, "net_spin_moment_μB_per_formula_unit": 1.31}, "list_of_orders": [{"order": "the ground state's order (spins opposed in none of the Mn–Mn pairs at 3.64 Å, none at 3.79 Å and all at 3.87 Å)", "energy_meV_per_magnetic_atom": -24}, {"order": "spins opposed in all of the Mn–Mn pairs at 3.64 Å, all at 3.79 Å and none at 3.87 Å", "energy_meV_per_magnetic_atom": -21}, {"order": "parallel spins", "energy_meV_per_magnetic_atom": 0}, {"order": "spins opposed in none of the Mn–Mn pairs at 3.64 Å, all at 3.79 Å and none at 3.87 Å", "energy_meV_per_magnetic_atom": 11.8}]}, "structure": {"cell": {"a": 3.602, "b": 3.825, "c": 3.895}, "sites": [["Mn", "1a", 0, 0, 0], ["Ni", "1g", 0, 0.5, 0.5], ["Rh", "1f", 0.5, 0.5, 0], ["Pt", "1d", 0.5, 0, 0.5]], "relaxed_in": "r²SCAN", "starting_structure": "a calculated one from the Open Quantum Materials Database"}, "ground_state": {"method": "r²SCAN", "program": "dft", "energy_above_hull_meV_per_atom": 50}, "notes_on_the_results": {"notes": ["By their coarse meshes of k-points, the list's energies can be several meV off.", "The polarisation is averaged over about 0.1 eV, and is negative since it favours the minority spin.", "Spins are opposed in half of the Mn–Ni pairs at 2.73 Å and in none of the Mn–Mn pairs at 3.60 Å.", "This is the lowest state found from nine collinear starts. The list's distances and energies, per Mn or Ni atom, are from rougher runs with fewer k-points, on the structure relaxed from parallel spins. With the two compared states relaxed and with the full k-points, this state lies 27 meV per Mn or Ni atom below parallel spins. The list leaves out further states, from +32 up.", "In its magnetic order, a distortion shifts atoms by up to 0.01 Å, which is averaged out in the structure that is given."]}}